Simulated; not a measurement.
{"formula": "GdIn3", "space_group": "Pm-3m", "property": "relaxed structure and ground state", "method": {"name": "BLYP", "program": "dft", "in_general": "The crystal is relaxed with density functional theory in a plane-wave PAW code, using BLYP, a GGA functional, with spin. DFT starts from a learned potential's guess (PET-MAD or PET-OMat) where that lies near the starting structure, and from the starting structure too where the guess goes far. A few collinear magnetic orders are tried wherever a moment survives, and the relaxation keeps the starting symmetry unless such an order lowers it. All this is at 0 K, for perfectly ordered crystals, without zero-point energy, spin–orbit coupling, a Hubbard U or long-range dispersion forces."}, "values": {"volume_Å3_per_atom": 27.63, "density_g_per_cm3": 7.54, "formation_energy_eV_per_atom": -0.359, "band_gap_eV": 0.0, "magnetic_order": "antiferromagnetic", "net_spin_moment_μB_per_formula_unit": 0.0, "largest_atomic_spin_moment_μB": 6.98}, "structure": {"cell": {"a": 4.799}, "sites": [["Gd", "1a", 0, 0, 0], ["In", "3c", 0, 0.5, 0.5]], "relaxed_in": "BLYP", "starting_structure": "a calculated one from the Materials Project", "before_relaxation": {"space_group": "Pm-3m", "cell": {"a": 4.639}, "sites": [["Gd", "1a", 0, 0, 0], ["In", "3c", 0, 0.5, 0.5]]}}, "notes_on_the_results": {"notes": ["Relaxed GdIn₃: space group Pm-3m, 4 atoms in the primitive cell, 27.63 Å³ per atom, 7.54 g/cm³", "Neighbours: Gd has 12 In at 3.39 Å [cuboctahedron]. In has 4 Gd at 3.39 Å and 8 In at 3.39 Å [cuboctahedron].", "Formation energy: −0.359 eV per atom, from hcp Gd (space group P6_3/mmc, antiferromagnetic in BLYP, unlike the real metal) and tetragonal In (space group I4/mmm).", "Magnetism: antiferromagnetic, with no net moment. Spins are opposed in 1/3 of the Gd–Gd pairs at 4.80 Å and in 2/3 at 6.79 Å. The spins form alternating (100) layers, 4.8 Å apart. The moments within atomic spheres, whose radii are about 0.4 of each atom's shortest bond and so grow with it, are Gd ±6.98 μB.", "This is the lowest state found from four collinear starts. On the structure relaxed from parallel spins, rougher runs with fewer k-points give the states these energies in meV per Gd, by the share of Gd–Gd pairs that are opposed: this order (1/3 at 4.80 Å), −14.6; 2/3 at 4.80 Å, −14.3; parallel, 0; all at 4.80 Å, +4.7. With the full k-points, and relaxed only where that promised a gain, this state lies 15.0 meV per Gd below parallel spins. Relaxing this order promised next to no gain, so its structure is the one to which the parallel start relaxed.", "Band gap (BLYP): none, so it is a metal. The density of states at the Fermi level, averaged over about 0.1 eV, is 0.76 per eV per atom."]}, "run_times": {"this_calculation": ["BLYP single point, 6 runs (spin-polarised): from 4 s (4 atoms, 5×5×5 k-mesh) to 7 s (8 atoms, 250 k-points, light settings) on 4 vCPUs (AMD EPYC), summing to 31 s.", "BLYP single point (8 atoms, 1,024 k-points, spin-polarised): 11 s on 16 vCPUs (AMD EPYC).", "BLYP relaxation (4 atoms, 500 k-points, spin-polarised, 5 steps): 8 s on 4 vCPUs (AMD EPYC).", "BLYP relaxation (4 atoms, 2,048 k-points, spin-polarised, 4 steps): 10 s on 16 vCPUs (Intel Xeon).", "BLYP single point with band energies (8 atoms, 1,024 k-points, bands at 121 k-points, spin-polarised): 21 s on 16 vCPUs (AMD EPYC).", "Together these used 14 vCPU-minutes."]}}